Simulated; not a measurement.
{"series": "Ions by the loss of Et from MHEt, in the gas", "what_changes": "the central atom, M", "about": "These values are gathered from the members' own records, and the series may have further members that aren't given here. A pair of members is compared in the methods that have both. The methods disagree on it if two put it in opposite orders, each by more than any stated margin, and it's otherwise too close to tell if one is within that margin. Signs are counted likewise. A percentage is null where the mean size is within the margin. Agreement between methods doesn't show that they're right.", "quantities": [{"quantity": "the threshold at 0 K of dissociative attachment, with the electron on what is lost, in eV", "methods_and_checks": ["A threshold is the least energy that an electron has to bring for the parts at rest, with no barrier or resonance calculated, and a negative one means that the step gives out energy. Single points in PySCF, in a triple-zeta basis with diffuse functions (quadruple zeta for CCSD(T)), on ωB97X-D3(BJ) structures, with a shared spin–orbit shift and, unless the value is vertical, zero-point energy. A member may never have been made. Each ion has the lowest form that any start reached. Other isomers weren't searched for, and may lie lower. Thresholds of attachment aren't checked against measurements."], "members": [{"member": "e⁻ + MgHEt → MgH + C2H5⁻", "ωB97M-V": 2.72, "PBE0-D3(BJ)": 2.61, "r²SCAN-D4": 2.53, "B2GP-PLYP-D3(BJ)": 2.68, "CCSD(T)": 2.66}, {"member": "e⁻ + ZnHEt → ZnH + C2H5⁻", "ωB97M-V": 3.1, "PBE0-D3(BJ)": 3.1, "r²SCAN-D4": 3.05, "B2GP-PLYP-D3(BJ)": 3.15, "CCSD(T)": 3.23}, {"member": "e⁻ + BHEt → BH + C2H5⁻", "ωB97M-V": 3.64, "PBE0-D3(BJ)": 4.1, "r²SCAN-D4": 4.16, "B2GP-PLYP-D3(BJ)": 3.83, "CCSD(T)": 3.52}, {"member": "e⁻ + AlHEt → AlH + C2H5⁻", "ωB97M-V": 1.83, "PBE0-D3(BJ)": 2.19, "r²SCAN-D4": 2.27, "B2GP-PLYP-D3(BJ)": 2.06, "CCSD(T)": 1.91}, {"member": "e⁻ + GaHEt → GaH + C2H5⁻", "ωB97M-V": 1.46, "PBE0-D3(BJ)": 1.69, "r²SCAN-D4": 1.73, "B2GP-PLYP-D3(BJ)": 1.62, "CCSD(T)": 1.47}, {"member": "e⁻ + InHEt → InH + C2H5⁻", "ωB97M-V": 1.17, "PBE0-D3(BJ)": 1.31, "r²SCAN-D4": 1.32, "B2GP-PLYP-D3(BJ)": 1.21, "CCSD(T)": 1.1}, {"member": "e⁻ + SiHEt → SiH + C2H5⁻", "ωB97M-V": 3.25, "PBE0-D3(BJ)": 3.27, "r²SCAN-D4": 3.17, "B2GP-PLYP-D3(BJ)": 3.17, "CCSD(T)": 3.14}, {"member": "e⁻ + GeHEt → GeH + C2H5⁻", "ωB97M-V": 2.76, "PBE0-D3(BJ)": 2.85, "r²SCAN-D4": 2.76, "B2GP-PLYP-D3(BJ)": 2.85, "CCSD(T)": 2.77}, {"member": "e⁻ + SnHEt → SnH + C2H5⁻", "ωB97M-V": 2.34, "PBE0-D3(BJ)": 2.43, "r²SCAN-D4": 2.33, "B2GP-PLYP-D3(BJ)": 2.44, "CCSD(T)": 2.36}, {"member": "e⁻ + PHEt → PH + C2H5⁻", "ωB97M-V": 3.04, "PBE0-D3(BJ)": 3.12, "r²SCAN-D4": 3.02, "B2GP-PLYP-D3(BJ)": 3.03, "CCSD(T)": 2.93}, {"member": "e⁻ + AsHEt → AsH + C2H5⁻", "ωB97M-V": 2.64, "PBE0-D3(BJ)": 2.76, "r²SCAN-D4": 2.68, "B2GP-PLYP-D3(BJ)": 2.68, "CCSD(T)": 2.56}, {"member": "e⁻ + SeHEt → SeH + C2H5⁻", "ωB97M-V": 2.82, "PBE0-D3(BJ)": 2.97, "r²SCAN-D4": 2.87, "B2GP-PLYP-D3(BJ)": 2.89, "CCSD(T)": 2.84}, {"member": "e⁻ + TeHEt → TeH + C2H5⁻", "ωB97M-V": 2.34, "PBE0-D3(BJ)": 2.49, "r²SCAN-D4": 2.37, "B2GP-PLYP-D3(BJ)": 2.43, "CCSD(T)": 2.35}], "agreement": {"margin": 0.05, "all methods": {"on_each_member's_sign": {"agree": 13, "disagree": 0}, "on_each_pair's_order": {"agree": 72, "disagree": 2, "too_close_to_tell": 4}}, "PBE0-D3(BJ) against ωB97M-V": {"on_each_member's_sign": {"agree": 13, "disagree": 0}, "on_each_pair's_order": {"agree": 74, "disagree": 1, "too_close_to_tell": 3}, "mean_difference": 0.137, "mean_absolute_difference_as_percent_of_the_mean_size": 6.0, "mean_absolute_difference_in_changes_between_members_as_percent_of_their_mean_size": 20.1}, "r²SCAN-D4 against ωB97M-V": {"on_each_member's_sign": {"agree": 13, "disagree": 0}, "on_each_pair's_order": {"agree": 74, "disagree": 1, "too_close_to_tell": 3}, "mean_difference": 0.0885, "mean_absolute_difference_as_percent_of_the_mean_size": 5.6, "mean_absolute_difference_in_changes_between_members_as_percent_of_their_mean_size": 27.5}, "B2GP-PLYP-D3(BJ) against ωB97M-V": {"on_each_member's_sign": {"agree": 13, "disagree": 0}, "on_each_pair's_order": {"agree": 73, "disagree": 0, "too_close_to_tell": 5}, "mean_difference": 0.0715, "mean_absolute_difference_as_percent_of_the_mean_size": 3.6, "mean_absolute_difference_in_changes_between_members_as_percent_of_their_mean_size": 12.5}, "CCSD(T) against ωB97M-V": {"on_each_member's_sign": {"agree": 13, "disagree": 0}, "on_each_pair's_order": {"agree": 75, "disagree": 1, "too_close_to_tell": 2}, "mean_difference": -0.0208, "mean_absolute_difference_as_percent_of_the_mean_size": 2.5, "mean_absolute_difference_in_changes_between_members_as_percent_of_their_mean_size": 10.9}}}, {"quantity": "the threshold at 0 K of dissociative ionisation, in eV", "methods_and_checks": ["A threshold is the least energy that an electron has to bring for the parts at rest, with no barrier or resonance calculated, and a negative one means that the step gives out energy. Single points in PySCF, in a triple-zeta basis with diffuse functions (quadruple zeta for CCSD(T)), on ωB97X-D3(BJ) structures, with a shared spin–orbit shift and, unless the value is vertical, zero-point energy. A member may never have been made. Each ion has the lowest form that any start reached. Other isomers weren't searched for, and may lie lower. The check that follows covers only the members that are marked as within it. On 16 measured thresholds of dissociative ionisation (of halomethanes, three hydrides and three carbonyls), ωB97M-V is off by a mean of 0.25 eV (2.1%), which passes the limit of 3% that was set beforehand, as do its trends."], "members": [{"member": "e⁻ + MgHEt → MgH⁺ + C2H5 + 2 e⁻", "ωB97M-V": 9.33, "PBE0-D3(BJ)": 9.29, "r²SCAN-D4": 9.18, "B2GP-PLYP-D3(BJ)": 9.31, "CCSD(T)": 9.36}, {"member": "e⁻ + ZnHEt → ZnH⁺ + C2H5 + 2 e⁻", "ωB97M-V": 10.68, "PBE0-D3(BJ)": 10.64, "r²SCAN-D4": 10.72, "B2GP-PLYP-D3(BJ)": 10.68, "CCSD(T)": 10.82}, {"member": "e⁻ + BHEt → BH⁺ + C2H5 + 2 e⁻", "ωB97M-V": 13.14, "PBE0-D3(BJ)": 13.24, "r²SCAN-D4": 13.09, "B2GP-PLYP-D3(BJ)": 13.01, "CCSD(T)": 13.08}, {"member": "e⁻ + AlHEt → AlH⁺ + C2H5 + 2 e⁻", "ωB97M-V": 9.79, "PBE0-D3(BJ)": 9.93, "r²SCAN-D4": 9.84, "B2GP-PLYP-D3(BJ)": 9.82, "CCSD(T)": 9.97}, {"member": "e⁻ + GaHEt → GaH⁺ + C2H5 + 2 e⁻", "ωB97M-V": 9.67, "PBE0-D3(BJ)": 9.66, "r²SCAN-D4": 9.63, "B2GP-PLYP-D3(BJ)": 9.64, "CCSD(T)": 9.74}, {"member": "e⁻ + InHEt → InH⁺ + C2H5 + 2 e⁻", "ωB97M-V": 8.94, "PBE0-D3(BJ)": 8.84, "r²SCAN-D4": 8.76, "B2GP-PLYP-D3(BJ)": 8.82, "CCSD(T)": 8.91}, {"member": "e⁻ + SiHEt → SiH⁺ + C2H5 + 2 e⁻", "ωB97M-V": 10.73, "PBE0-D3(BJ)": 10.96, "r²SCAN-D4": 10.94, "B2GP-PLYP-D3(BJ)": 10.69, "CCSD(T)": 10.83}, {"member": "e⁻ + GeHEt → GeH⁺ + C2H5 + 2 e⁻", "ωB97M-V": 10.2, "PBE0-D3(BJ)": 10.3, "r²SCAN-D4": 10.32, "B2GP-PLYP-D3(BJ)": 10.24, "CCSD(T)": 10.31}, {"member": "e⁻ + SnHEt → SnH⁺ + C2H5 + 2 e⁻", "ωB97M-V": 9.37, "PBE0-D3(BJ)": 9.39, "r²SCAN-D4": 9.36, "B2GP-PLYP-D3(BJ)": 9.36, "CCSD(T)": 9.44}, {"member": "e⁻ + PHEt → PH⁺ + C2H5 + 2 e⁻", "ωB97M-V": 12.76, "PBE0-D3(BJ)": 12.98, "r²SCAN-D4": 12.97, "B2GP-PLYP-D3(BJ)": 12.75, "CCSD(T)": 12.84}, {"member": "e⁻ + AsHEt → AsH⁺ + C2H5 + 2 e⁻", "ωB97M-V": 11.82, "PBE0-D3(BJ)": 12.0, "r²SCAN-D4": 12.03, "B2GP-PLYP-D3(BJ)": 11.83, "CCSD(T)": 11.88}, {"member": "e⁻ + SeHEt → SeH⁺ + C2H5 + 2 e⁻", "ωB97M-V": 12.35, "PBE0-D3(BJ)": 12.36, "r²SCAN-D4": 12.25, "B2GP-PLYP-D3(BJ)": 12.27, "CCSD(T)": 12.36}, {"member": "e⁻ + TeHEt → TeH⁺ + C2H5 + 2 e⁻", "ωB97M-V": 11.16, "PBE0-D3(BJ)": 11.16, "r²SCAN-D4": 10.99, "B2GP-PLYP-D3(BJ)": 11.07, "CCSD(T)": 11.12}], "agreement": {"margin": 0.05, "all methods": {"on_each_member's_sign": {"agree": 13, "disagree": 0}, "on_each_pair's_order": {"agree": 75, "disagree": 0, "too_close_to_tell": 3}}, "PBE0-D3(BJ) against ωB97M-V": {"on_each_member's_sign": {"agree": 13, "disagree": 0}, "on_each_pair's_order": {"agree": 76, "disagree": 0, "too_close_to_tell": 2}, "mean_difference": 0.0623, "mean_absolute_difference_as_percent_of_the_mean_size": 0.9, "mean_absolute_difference_in_changes_between_members_as_percent_of_their_mean_size": 7.7}, "r²SCAN-D4 against ωB97M-V": {"on_each_member's_sign": {"agree": 13, "disagree": 0}, "on_each_pair's_order": {"agree": 75, "disagree": 0, "too_close_to_tell": 3}, "mean_difference": 0.0108, "mean_absolute_difference_as_percent_of_the_mean_size": 1.1, "mean_absolute_difference_in_changes_between_members_as_percent_of_their_mean_size": 10.3}, "B2GP-PLYP-D3(BJ) against ωB97M-V": {"on_each_member's_sign": {"agree": 13, "disagree": 0}, "on_each_pair's_order": {"agree": 76, "disagree": 0, "too_close_to_tell": 2}, "mean_difference": -0.0346, "mean_absolute_difference_as_percent_of_the_mean_size": 0.4, "mean_absolute_difference_in_changes_between_members_as_percent_of_their_mean_size": 3.9}, "CCSD(T) against ωB97M-V": {"on_each_member's_sign": {"agree": 13, "disagree": 0}, "on_each_pair's_order": {"agree": 76, "disagree": 0, "too_close_to_tell": 2}, "mean_difference": 0.0554, "mean_absolute_difference_as_percent_of_the_mean_size": 0.7, "mean_absolute_difference_in_changes_between_members_as_percent_of_their_mean_size": 5.1}}}, {"quantity": "the threshold at 0 K of dissociative attachment, with the electron on what remains, in eV", "methods_and_checks": ["A threshold is the least energy that an electron has to bring for the parts at rest, with no barrier or resonance calculated, and a negative one means that the step gives out energy. Single points in PySCF, in a triple-zeta basis with diffuse functions (quadruple zeta for CCSD(T)), on ωB97X-D3(BJ) structures, with a shared spin–orbit shift and, unless the value is vertical, zero-point energy. A member may never have been made. Each ion has the lowest form that any start reached. Other isomers weren't searched for, and may lie lower. Thresholds of attachment aren't checked against measurements."], "members": [{"member": "e⁻ + MgHEt → MgH⁻ + C2H5", "ωB97M-V": 1.63, "PBE0-D3(BJ)": 1.44, "r²SCAN-D4": 1.37, "B2GP-PLYP-D3(BJ)": 1.64, "CCSD(T)": 1.57}, {"member": "e⁻ + ZnHEt → ZnH⁻ + C2H5", "ωB97M-V": 2.03, "PBE0-D3(BJ)": 1.95, "r²SCAN-D4": 1.87, "B2GP-PLYP-D3(BJ)": 2.09, "CCSD(T)": 2.15}, {"member": "e⁻ + BHEt → BH⁻ + C2H5", "ωB97M-V": 3.26, "PBE0-D3(BJ)": 3.32, "r²SCAN-D4": 3.2, "B2GP-PLYP-D3(BJ)": 3.35, "CCSD(T)": 3.19}, {"member": "e⁻ + AlHEt → AlH⁻ + C2H5", "ωB97M-V": 1.53, "PBE0-D3(BJ)": 1.48, "r²SCAN-D4": 1.4, "B2GP-PLYP-D3(BJ)": 1.6, "CCSD(T)": 1.48}, {"member": "e⁻ + GaHEt → GaH⁻ + C2H5", "ωB97M-V": 1.17, "PBE0-D3(BJ)": 1.1, "r²SCAN-D4": 0.99, "B2GP-PLYP-D3(BJ)": 1.22, "CCSD(T)": 1.13}, {"member": "e⁻ + InHEt → InH⁻ + C2H5", "ωB97M-V": 0.66, "PBE0-D3(BJ)": 0.55, "r²SCAN-D4": 0.43, "B2GP-PLYP-D3(BJ)": 0.63, "CCSD(T)": 0.58}, {"member": "e⁻ + SiHEt → SiH⁻ + C2H5", "ωB97M-V": 1.87, "PBE0-D3(BJ)": 1.53, "r²SCAN-D4": 1.27, "B2GP-PLYP-D3(BJ)": 1.68, "CCSD(T)": 1.67}, {"member": "e⁻ + GeHEt → GeH⁻ + C2H5", "ωB97M-V": 1.46, "PBE0-D3(BJ)": 1.24, "r²SCAN-D4": 0.98, "B2GP-PLYP-D3(BJ)": 1.43, "CCSD(T)": 1.39}, {"member": "e⁻ + SnHEt → SnH⁻ + C2H5", "ωB97M-V": 1.02, "PBE0-D3(BJ)": 0.83, "r²SCAN-D4": 0.57, "B2GP-PLYP-D3(BJ)": 1.02, "CCSD(T)": 0.96}, {"member": "e⁻ + PHEt → PH⁻ + C2H5", "ωB97M-V": 1.78, "PBE0-D3(BJ)": 1.77, "r²SCAN-D4": 1.6, "B2GP-PLYP-D3(BJ)": 1.79, "CCSD(T)": 1.74}, {"member": "e⁻ + AsHEt → AsH⁻ + C2H5", "ωB97M-V": 1.35, "PBE0-D3(BJ)": 1.34, "r²SCAN-D4": 1.18, "B2GP-PLYP-D3(BJ)": 1.37, "CCSD(T)": 1.31}, {"member": "e⁻ + SeHEt → SeH⁻ + C2H5", "ωB97M-V": 0.5, "PBE0-D3(BJ)": 0.5, "r²SCAN-D4": 0.31, "B2GP-PLYP-D3(BJ)": 0.49, "CCSD(T)": 0.49}, {"member": "e⁻ + TeHEt → TeH⁻ + C2H5", "ωB97M-V": 0.13, "PBE0-D3(BJ)": 0.12, "r²SCAN-D4": -0.06, "B2GP-PLYP-D3(BJ)": 0.15, "CCSD(T)": 0.12}], "agreement": {"margin": 0.05, "all methods": {"on_each_member's_sign": {"agree": 12, "disagree": 1}, "on_each_pair's_order": {"agree": 71, "disagree": 4, "too_close_to_tell": 3}}, "PBE0-D3(BJ) against ωB97M-V": {"on_each_member's_sign": {"agree": 13, "disagree": 0}, "on_each_pair's_order": {"agree": 73, "disagree": 2, "too_close_to_tell": 3}, "mean_difference": -0.0938, "mean_absolute_difference_as_percent_of_the_mean_size": 7.3, "mean_absolute_difference_in_changes_between_members_as_percent_of_their_mean_size": 14.4}, "r²SCAN-D4 against ωB97M-V": {"on_each_member's_sign": {"agree": 12, "disagree": 1}, "on_each_pair's_order": {"agree": 72, "disagree": 4, "too_close_to_tell": 2}, "mean_difference": -0.252, "mean_absolute_difference_as_percent_of_the_mean_size": 17.8, "mean_absolute_difference_in_changes_between_members_as_percent_of_their_mean_size": 18.8}, "B2GP-PLYP-D3(BJ) against ωB97M-V": {"on_each_member's_sign": {"agree": 13, "disagree": 0}, "on_each_pair's_order": {"agree": 75, "disagree": 1, "too_close_to_tell": 2}, "mean_difference": 0.00538, "mean_absolute_difference_as_percent_of_the_mean_size": 3.2, "mean_absolute_difference_in_changes_between_members_as_percent_of_their_mean_size": 8.0}, "CCSD(T) against ωB97M-V": {"on_each_member's_sign": {"agree": 13, "disagree": 0}, "on_each_pair's_order": {"agree": 77, "disagree": 1}, "mean_difference": -0.0469, "mean_absolute_difference_as_percent_of_the_mean_size": 4.6, "mean_absolute_difference_in_changes_between_members_as_percent_of_their_mean_size": 7.7}}}]}